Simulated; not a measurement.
{"series": "Selective deposition: a molecule's loss from a layer of SiMe(NMe₂)₃ [tris(dimethylamino)(methyl)silane] on each surface, by heat", "what_changes": "the surface", "about": "These values are gathered from the members' own records, and the series may have further members that aren't given here. A pair of members is compared in the methods that have both. The methods disagree on it if two put it in opposite orders, each by more than any stated margin, and it's otherwise too close to tell if one is within that margin. Signs are counted likewise. A percentage is null where the mean size is within the margin. Agreement between methods doesn't show that they're right.", "quantities": [{"quantity": "the energy of the fastest reaction's top, from the reactants, in eV", "methods_and_checks": ["Each member is the first loss from one small, full layer, of a molecule from its better-held half (or of the nearest pairs, for a disulfide). A molecule's going back as it came is left out of the losses by heat. Which sorts were searched depends on what lies near those molecules, such as a proton of the face's, so a difference between members may be their packings' doing. A lower path, or another reaction altogether, may exist. Plane-wave PAW DFT on slabs in the DFT code. Learned potentials proposed the structures, r²SCAN+rVV10 converged them, and any other method is a single point on those. Energies have no zero-point terms. The fastest of the searched reactions is taken for each member, by transition-state theory at 250 °C and 10 Pa, so its sort can change along the series. No rate can exceed the gas's collisions with a site. A star marks what is bound to the surface, and an amorphous face is one small patch, whose sites may not be typical. A product can fall back until its by-product leaves, or until a further step uses it up, which is assumed to take a second. An H atom that splits off an arriving molecule on a metal is assumed not to return. This method's transition states missed our check against measurements: r²SCAN+rVV10 put 18 of 19, mostly of small molecules on silicon and metals, lower against the gas than experiments do, and was off by 0.38 eV on average (76% of their mean size, or 3.7 decades in a rate at 250 °C), and rev-vdW-DF2 by 0.30 eV (59%). A second check judged r²SCAN+rVV10's mean errors by pass marks that we fixed beforehand. Its measurements are mostly of small molecules, and its desorptions mostly of weakly bound ones, near 200 K. The 55 free-energy barriers to desorption from metals were 22% off, mostly too high, which passes, but is no better than guessing one value for all (rev-vdW-DF2 was 30% off, mostly too low, and misses). Without Au and Ag r²SCAN+rVV10's error is 32%, which would miss. The 31 on bare oxides and graphite were 18% off, which passes (rev-vdW-DF2 was 29% off, and misses). The 20 prefactors of desorption were 1.5 decades off, mostly too high, which only just passes, but is no better than guessing one value for all. The 16 free-energy barriers to a first reaction on metals were 26% off, mostly too low, which misses (rev-vdW-DF2 was 26% off, mostly too low, and misses). The 14 free-energy barriers to a layer's decomposition on metals were 51% off, mostly too high, which misses, and is no better than guessing one value for all (rev-vdW-DF2 was 50% off, and misses). The worst was four times too high, in a perfect layer that left its fragments no free site, and 3 more layers gave no value. The 10 chances that a precursor reacts at a collision were 4.2 decades off, too high in 8, which misses, and is no better than guessing one value for all (rev-vdW-DF2 was 4.0 decades off, too high in 8, and misses). About half of those references are our estimates from the dose that saturates a face, whereas the calculation is for its best site. The 12 chances that H₂ or CH₄ reacts at a collision with a metal were 1.6 decades off, too high in 12, which passes (rev-vdW-DF2 was 1.0 decades off, too high in 10, and passes). The 43 full layers' densities were 27% off, which misses. On metals the outcome was right for 42 of 43 molecules that react on heating, and 18 of 27 that leave whole, which misses. Another 5 of its slowest cases hadn't ended. No rate was checked for a precursor of Mo, Ru or Hf, on a native oxide, or for any precursor on a layer. These are calculated steps on ideal slabs, and no forecast of whether or where a film grows, even where the methods agree. A rule that we built on such steps called 22 of 50 published cases of selective deposition rightly (44%), where always saying “no selectivity” gets 25."], "members": [{"member": "amorphous Al₂O₃ with 7.2 OH per nm²", "note": "C₅H₁₅N₂OSi* + H* → C₅H₁₆N₂OSi. In r²SCAN+rVV10 its products lie 1.13 eV above that top, which can matter more to its rate.", "r²SCAN+rVV10": 0.86, "rev-vdW-DF2": 0.79, "optB88-vdW": 0.82, "HSE06-D3(BJ)": 0.87, "ωB97M-V": 0.9}, {"member": "amorphous SiO₂ with 4.1 OH per nm²", "note": "C₅H₁₅N₂Si* + H* → CH₄ + C₄H₁₂N₂Si*. Its saddle is very loose, or another motion's.", "r²SCAN+rVV10": 2.74, "rev-vdW-DF2": 2.59, "optB88-vdW": 2.55, "HSE06-D3(BJ)": 2.89, "ωB97M-V": 2.72}, {"member": "bare Mo(110)", "note": "C₅H₁₅N₂Si* → CH₃* + C₄H₁₂N₂Si*. A stretch of its way has no located saddle, and a higher one may lie there. Its cell is the wider one. In C₅H₁₅N₂Si* → CH₃* + C₄H₁₂N₂Si* nothing was followed to the gas. Its products lie where the path ended, which may be far above their lowest places. So the molecule may decompose nearly as fast as it crosses that top. Its molecules also rest on the face by a fully bonded N, O or S. Scissions at that atom weren't searched, so the layer may go far sooner than this.", "r²SCAN+rVV10": 0.88, "rev-vdW-DF2": 0.82, "optB88-vdW": 0.9}, {"member": "bare W(110)", "note": "C₅H₁₅N₂Si* → CH₃* + C₄H₁₂N₂Si*. A stretch of its way has no located saddle, and a higher one may lie there. Its cell is the wider one. In C₅H₁₅N₂Si* → CH₃* + C₄H₁₂N₂Si* nothing was followed to the gas. Its products lie where the path ended, which may be far above their lowest places. So the molecule may decompose nearly as fast as it crosses that top. Its molecules also rest on the face by a fully bonded N, O or S. Scissions at that atom weren't searched, so the layer may go far sooner than this.", "r²SCAN+rVV10": 1.21, "rev-vdW-DF2": 1.13, "optB88-vdW": 1.16}], "agreement": {"margin": 0.03, "all methods": {"on_each_member's_sign": {"agree": 4, "disagree": 0}, "on_each_pair's_order": {"agree": 5, "disagree": 0, "too_close_to_tell": 1}}, "rev-vdW-DF2 against r²SCAN+rVV10": {"on_each_member's_sign": {"agree": 4, "disagree": 0}, "on_each_pair's_order": {"agree": 5, "disagree": 0, "too_close_to_tell": 1}, "mean_difference": -0.09, "mean_absolute_difference_as_percent_of_the_mean_size": 6.3, "mean_absolute_difference_in_changes_between_members_as_percent_of_their_mean_size": 4.7}, "optB88-vdW against r²SCAN+rVV10": {"on_each_member's_sign": {"agree": 4, "disagree": 0}, "on_each_pair's_order": {"agree": 5, "disagree": 0, "too_close_to_tell": 1}, "mean_difference": -0.065, "mean_absolute_difference_as_percent_of_the_mean_size": 5.3, "mean_absolute_difference_in_changes_between_members_as_percent_of_their_mean_size": 10.7}, "HSE06-D3(BJ) against r²SCAN+rVV10": {"on_each_member's_sign": {"agree": 2, "disagree": 0}, "on_each_pair's_order": {"agree": 1, "disagree": 0}, "mean_difference": 0.08, "mean_absolute_difference_as_percent_of_the_mean_size": 4.4, "mean_absolute_difference_in_changes_between_members_as_percent_of_their_mean_size": 7.4}, "ωB97M-V against r²SCAN+rVV10": {"on_each_member's_sign": {"agree": 2, "disagree": 0}, "on_each_pair's_order": {"agree": 1, "disagree": 0}, "mean_difference": 0.01, "mean_absolute_difference_as_percent_of_the_mean_size": 1.7, "mean_absolute_difference_in_changes_between_members_as_percent_of_their_mean_size": 3.2}}}, {"quantity": "the fastest reaction's effective free-energy barrier G at 250 °C, in eV, such that its rate for a site is (kT/h) exp(−G/kT)", "methods_and_checks": ["Each member is the first loss from one small, full layer, of a molecule from its better-held half (or of the nearest pairs, for a disulfide). A molecule's going back as it came is left out of the losses by heat. Which sorts were searched depends on what lies near those molecules, such as a proton of the face's, so a difference between members may be their packings' doing. A lower path, or another reaction altogether, may exist. Plane-wave PAW DFT on slabs in the DFT code. Learned potentials proposed the structures, r²SCAN+rVV10 converged them, and any other method is a single point on those. Energies have no zero-point terms. The fastest of the searched reactions is taken for each member, by transition-state theory at 250 °C and 10 Pa, so its sort can change along the series. No rate can exceed the gas's collisions with a site. A star marks what is bound to the surface, and an amorphous face is one small patch, whose sites may not be typical. A product can fall back until its by-product leaves, or until a further step uses it up, which is assumed to take a second. An H atom that splits off an arriving molecule on a metal is assumed not to return. This method's transition states missed our check against measurements: r²SCAN+rVV10 put 18 of 19, mostly of small molecules on silicon and metals, lower against the gas than experiments do, and was off by 0.38 eV on average (76% of their mean size, or 3.7 decades in a rate at 250 °C), and rev-vdW-DF2 by 0.30 eV (59%). A second check judged r²SCAN+rVV10's mean errors by pass marks that we fixed beforehand. Its measurements are mostly of small molecules, and its desorptions mostly of weakly bound ones, near 200 K. The 55 free-energy barriers to desorption from metals were 22% off, mostly too high, which passes, but is no better than guessing one value for all (rev-vdW-DF2 was 30% off, mostly too low, and misses). Without Au and Ag r²SCAN+rVV10's error is 32%, which would miss. The 31 on bare oxides and graphite were 18% off, which passes (rev-vdW-DF2 was 29% off, and misses). The 20 prefactors of desorption were 1.5 decades off, mostly too high, which only just passes, but is no better than guessing one value for all. The 16 free-energy barriers to a first reaction on metals were 26% off, mostly too low, which misses (rev-vdW-DF2 was 26% off, mostly too low, and misses). The 14 free-energy barriers to a layer's decomposition on metals were 51% off, mostly too high, which misses, and is no better than guessing one value for all (rev-vdW-DF2 was 50% off, and misses). The worst was four times too high, in a perfect layer that left its fragments no free site, and 3 more layers gave no value. The 10 chances that a precursor reacts at a collision were 4.2 decades off, too high in 8, which misses, and is no better than guessing one value for all (rev-vdW-DF2 was 4.0 decades off, too high in 8, and misses). About half of those references are our estimates from the dose that saturates a face, whereas the calculation is for its best site. The 12 chances that H₂ or CH₄ reacts at a collision with a metal were 1.6 decades off, too high in 12, which passes (rev-vdW-DF2 was 1.0 decades off, too high in 10, and passes). The 43 full layers' densities were 27% off, which misses. On metals the outcome was right for 42 of 43 molecules that react on heating, and 18 of 27 that leave whole, which misses. Another 5 of its slowest cases hadn't ended. No rate was checked for a precursor of Mo, Ru or Hf, on a native oxide, or for any precursor on a layer. These are calculated steps on ideal slabs, and no forecast of whether or where a film grows, even where the methods agree. A rule that we built on such steps called 22 of 50 published cases of selective deposition rightly (44%), where always saying “no selectivity” gets 25."], "members": [{"member": "amorphous Al₂O₃ with 7.2 OH per nm²", "note": "C₅H₁₅N₂OSi* + H* → C₅H₁₆N₂OSi. In r²SCAN+rVV10 its products lie 1.13 eV above that top, which can matter more to its rate. In r²SCAN+rVV10 that rate is 10^1.4 s⁻¹.", "r²SCAN+rVV10": 1.21, "rev-vdW-DF2": 0.97, "optB88-vdW": 1.33, "HSE06-D3(BJ)": 1.33, "ωB97M-V": 1.26}, {"member": "amorphous SiO₂ with 4.1 OH per nm²", "note": "C₅H₁₅N₂Si* + H* → CH₄ + C₄H₁₂N₂Si*. Its saddle is very loose, or another motion's. In r²SCAN+rVV10 that rate is 10^-12.5 s⁻¹.", "r²SCAN+rVV10": 2.66, "rev-vdW-DF2": 2.51, "optB88-vdW": 2.47, "HSE06-D3(BJ)": 2.81, "ωB97M-V": 2.63}, {"member": "bare Mo(110)", "note": "C₅H₁₅N₂Si* → CH₃* + C₄H₁₂N₂Si*. A stretch of its way has no located saddle, and a higher one may lie there. No value is given, since a reaction is crossed far faster than any lasts, so that the rate would rest on what happens next. Its cell is the wider one. In C₅H₁₅N₂Si* → CH₃* + C₄H₁₂N₂Si* nothing was followed to the gas. Its products lie where the path ended, which may be far above their lowest places. So the molecule may decompose nearly as fast as it crosses that top. Its molecules also rest on the face by a fully bonded N, O or S. Scissions at that atom weren't searched, so the layer may go far sooner than this."}, {"member": "bare W(110)", "note": "C₅H₁₅N₂Si* → CH₃* + C₄H₁₂N₂Si*. A stretch of its way has no located saddle, and a higher one may lie there. No value is given, since a reaction is crossed far faster than any lasts, so that the rate would rest on what happens next. Its cell is the wider one. In C₅H₁₅N₂Si* → CH₃* + C₄H₁₂N₂Si* nothing was followed to the gas. Its products lie where the path ended, which may be far above their lowest places. So the molecule may decompose nearly as fast as it crosses that top. Its molecules also rest on the face by a fully bonded N, O or S. Scissions at that atom weren't searched, so the layer may go far sooner than this."}], "agreement": {"margin": 0.05, "all methods": {"on_each_member's_sign": {"agree": 2, "disagree": 0}, "on_each_pair's_order": {"agree": 1, "disagree": 0}}, "rev-vdW-DF2 against r²SCAN+rVV10": {"on_each_member's_sign": {"agree": 2, "disagree": 0}, "on_each_pair's_order": {"agree": 1, "disagree": 0}, "mean_difference": -0.195, "mean_absolute_difference_as_percent_of_the_mean_size": 10.1, "mean_absolute_difference_in_changes_between_members_as_percent_of_their_mean_size": 6.2}, "optB88-vdW against r²SCAN+rVV10": {"on_each_member's_sign": {"agree": 2, "disagree": 0}, "on_each_pair's_order": {"agree": 1, "disagree": 0}, "mean_difference": -0.035, "mean_absolute_difference_as_percent_of_the_mean_size": 8.0, "mean_absolute_difference_in_changes_between_members_as_percent_of_their_mean_size": 21.4}, "HSE06-D3(BJ) against r²SCAN+rVV10": {"on_each_member's_sign": {"agree": 2, "disagree": 0}, "on_each_pair's_order": {"agree": 1, "disagree": 0}, "mean_difference": 0.135, "mean_absolute_difference_as_percent_of_the_mean_size": 7.0, "mean_absolute_difference_in_changes_between_members_as_percent_of_their_mean_size": 2.1}, "ωB97M-V against r²SCAN+rVV10": {"on_each_member's_sign": {"agree": 2, "disagree": 0}, "on_each_pair's_order": {"agree": 1, "disagree": 0}, "mean_difference": 0.01, "mean_absolute_difference_as_percent_of_the_mean_size": 2.1, "mean_absolute_difference_in_changes_between_members_as_percent_of_their_mean_size": 5.5}}}]}